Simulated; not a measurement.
{"formula": "C13H8F2N4S", "space_group": "C2/c", "property": "orbital make-up of the electronic states", "method": {"name": "r²SCAN+rVV10, with Löwdin's projections of the states", "program": "our DFT code", "known_error": "In our tests on 61 crystals, our DFT code and VASP agreed within 0.05 eV on a centre and 1 point on a share nine times in ten, but another choice of orbitals often changes a share by 10 to 60% of itself, and typically moves a centre by 0.1 eV, or by 0.3 for an early metal's d and 0.7 for a metal's p."}, "notes": ["Our DFT code projects the states on free atoms' orbitals, made orthogonal by Löwdin's method, and our own script averages over energy, so counts and shares are approximate.", "A shell's centre is the mean energy of the middle 80% of its filled states, over all its element's atoms, and its marks are the means around their 10% and 90% points. Its count includes its share of the bonds, so a formally empty shell has one too.", "Energies are from the valence-band top, and states are counted down to −12 eV. A shell may have gaps between its marks, so its centre is a mean and needn't be a level. Weight in a distant band can pull a mark far out, and the centre too.", "The shares of the highest filled and the lowest empty state are means over any states that are degenerate with them. Those within 0.3 eV can differ, since a flatter band nearby can outweigh that state.", "The rest of the states lies in shells that aren't named, such as most elements' outer s, or in no orbital, as between the atoms."], "caution": "Some of these results are doubtful; see the notes after them.", "structure": {"cell": {"a": 14.465, "b": 12.467, "c": 6.817, "beta": 92.03}, "sites": [["C", "4e", 0, 0.0034, 0.25], ["C", "8f", 0.0703, 0.3295, 0.9284], ["C", "8f", 0.1029, 0.2488, 0.8087], ["C", "8f", 0.13, 0.4133, 0.9711], ["C", "8f", 0.1914, 0.2499, 0.7364], ["C", "8f", 0.2195, 0.4174, 0.9065], ["C", "8f", 0.2497, 0.3348, 0.7877], ["H", "8f", 0.0019, 0.3281, 0.9873], ["H", "8f", 0.1798, 0.1633, 0.2619], ["H", "8f", 0.214, 0.1848, 0.6448], ["H", "8f", 0.2352, 0.0166, 0.052], ["N", "8f", 0.0459, 0.1581, 0.7651], ["N", "8f", 0.0769, 0.0595, 0.775], ["S", "4e", 0, 0.1388, 0.25], ["F", "8f", 0.0983, 0.4941, 0.0808]], "relaxed_in": "r²SCAN+rVV10", "starting_structure": "a measured one from the Crystallography Open Database"}, "values": {"filled_shells": {"C 2p": {"electrons_per_atom": 2.6, "centre_eV": -5.72, "lower_mark_eV": -10.1, "upper_mark_eV": -1.8}, "H 1s": {"electrons_per_atom": 0.7, "centre_eV": -6.62, "lower_mark_eV": -10.0, "upper_mark_eV": -4.3}, "N 2p": {"electrons_per_atom": 2.7, "centre_eV": -5.83, "lower_mark_eV": -10.3, "upper_mark_eV": -2.3}, "S 3p": {"electrons_per_atom": 4.5, "centre_eV": -1.14, "lower_mark_eV": -4.7, "upper_mark_eV": -0.1}, "F 2p": {"electrons_per_atom": 5.3, "centre_eV": -6.67, "lower_mark_eV": -10.1, "upper_mark_eV": -3.8}}, "shares_within_0.3_eV_of_the_valence_band_top_percent": {"S 3p": 78, "N 2p": 14, "C 2p": 5, "the rest": 3}, "shares_within_0.3_eV_of_the_conduction_band_bottom_percent": {"N 2p": 68, "C 2p": 29, "the rest": 3}, "shares_of_the_highest_filled_state_percent": {"S 3p": 74, "N 2p": 20, "C 2p": 5, "the rest": 2}, "shares_of_the_lowest_empty_state_percent": {"N 2p": 69, "C 2p": 28, "the rest": 3}}, "ground_state": {"method": "r²SCAN+rVV10", "program": "our DFT code", "energy_above_hull_meV_per_atom": 404, "magnetic_order": "none"}, "notes_on_the_results": {"notes": ["What a shell has below the lowest energy that is counted, as in the 2s bands of N, O and F, is left out, so its count can be short. That limit may run through a band here, so the marks and centres of C 2p, H 1s, N 2p and F 2p may depend on it.", "The remaining notes are on the crystal's structure and ground state.", "In our tests on crystals of molecules, so narrow a gap in r²SCAN+rVV10 was typically 25 to 40% narrower than HSE06's, which may itself be too narrow."]}, "run_times": {"this_property": ["Our DFT code, r²SCAN+rVV10 single point with density of states (56 atoms, 36 k-points, 288-point k-mesh for the density of states): 86 s on 16 vCPUs (AMD EPYC)."]}}